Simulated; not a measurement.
{"formula": "Na2AgPbF8", "space_group": "Cmmm", "property": "effective masses", "method": {"name": "r²SCAN without spin–orbit coupling or phonons, as the bare bands' conductivity masses, averaged over each edge's carriers at 300 K", "program": "The DFT code and BoltzTraP2 26.3.1"}, "notes": ["A carrier's mass is the harmonic mean over directions.", "The distance to the next band is the least at one k-point, among the states within 0.1 eV of the edge.", "The masses are averaged over magnetic domains.", "Spin–orbit coupling on its heavy atoms can change the masses markedly.", "The moments are held in their order, which a real crystal may have lost at 300 K. Another order, even of nearly the same energy, can halve or double a heavy mass.", "Values are capped at 50 mₑ. A heavier mass is only rough, and the interpolation's noise can make it far too light.", "The remaining notes are on the crystal's structure and ground state.", "r²SCAN can choose the wrong magnetic order, or give one to a crystal that really has none."], "caution": "Some of these results are doubtful; see the notes after them.", "values": {"electron_mass_mₑ": "over 50", "electron_masses_by_direction_mₑ": {"along a": "over 50", "along c": "over 50", "along b": "over 50"}, "electron_density_of_states_mass_mₑ": 22, "effective_density_of_conduction_states_at_300_K_per_cm3": 2.5e+21, "distance_to_the_next_conduction_band_of_its_spin_eV": 0.98, "hole_mass_mₑ": 40, "hole_masses_by_direction_mₑ": {"along a": 16, "along b": "over 50", "along c": "over 50"}, "hole_density_of_states_mass_mₑ": 19, "effective_density_of_valence_states_at_300_K_per_cm3": 2.1e+21, "distance_to_the_next_valence_band_of_its_spin_eV": 0.45}, "structure": {"cell": {"a": 6.941, "b": 7.295, "c": 7.078}, "sites": [["Na", "4k", 0, 0, 0.2414], ["Ag", "2b", 0.5, 0, 0], ["Pb", "2c", 0.5, 0, 0.5], ["F", "4g", 0.2104, 0, 0], ["F", "4h", 0.2035, 0, 0.5], ["F", "8n", 0, 0.3114, 0.278]], "relaxed_in": "r²SCAN", "starting_structure": "a calculated one from the Alexandria database"}, "ground_state": {"method": "r²SCAN", "program": "dft", "energy_above_hull_meV_per_atom": 32, "magnetic_order": "antiferromagnetic"}, "notes_on_the_results": {"notes": ["Electrons: 58 mₑ along a, 72 along c and 94 along b, with a harmonic mean of 72. Their density-of-states mass, with all bands and valleys, is 21.6 mₑ. At the edge's own wavevector, the next band of its spin lies 1.53 eV higher. Among the states within 0.1 eV of the edge, that vertical distance falls to about 0.98 eV.", "Holes: 16.5 mₑ along a, 110 along b and 220 along c, with a harmonic mean of 40.4. Their density-of-states mass, with all bands and valleys, is 19.2 mₑ. At the edge's own wavevector, the next band of its spin lies 0.51 eV lower. Among the states within 0.1 eV of the edge, that vertical distance falls to about 0.45 eV.", "The gap of these bands, 1.31 eV, is well under HSE06's, 3.02, so their edges may be other states than the real ones, or have other shapes.", "The magnetic cell is twice as large as the crystal's primitive cell. That folds the bands, so the next band can be the same one, brought from another wavevector.", "The remaining notes are on the crystal's structure and ground state.", "The crystal's relaxation began in space group P-1 with 12 atoms in the primitive cell, and ended within 0.03 Å of the higher symmetry of space group Cmmm.", "Without a U, the gap in r²SCAN of a compound with moments on an open d shell can be several times too narrow."], "on_the_method": {"known_error": "We have no test on magnets or on bands as narrow as its electrons' and holes', whose masses depend strongly on the functional, and whose real carriers often hop as small polarons."}}, "run_times": {"this_property": ["r²SCAN single point with band energies, 5 runs (24 atoms, 120 k-points, spin-polarised): from 37 s (bands at 2 k-points) to 2.9 min (bands at 320 k-points) on 16 vCPUs (Intel Xeon), summing to 8.1 min.", "BoltzTraP2, band interpolation and Boltzmann transport (24 atoms, 4 bands, 130 irreducible k-points): 4 s on 4 vCPUs (AMD EPYC).", "Together these used 2.2 vCPU-hours."]}}